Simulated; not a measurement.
{"formula": "HoNiSi2", "space_group": "Cmcm", "property": "electric field gradients and quadrupole couplings", "method": {"name": "r²SCAN", "program": "our DFT code", "known_error": "In our tests on 74 crystals, 83 quadrupole couplings of various elements lay typically 10% from the measured ones, and within 25% four times in five, though small ones can be far off."}, "notes": ["The gradients are for atoms at rest. Vzz is the tensor's principal value of largest size. A coupling is the size of eQVzz/h, for the isotope's tabulated quadrupole moment Q (Stone, IAEA, INDC(NDS)-0833, 2021). A site's number counts its element's sites in the structure's order.", "The gradient at Ni is less sure than the known error says. In our repeats of gradients over 0.3 × 10²¹ V/m² that passed our other checks, our DFT code's and VASP's sizes differed by over a quarter at 17 of 48 sites of Ni and 12 of 44 of Ir, against 4% of all others.", "In our tests on five metals of lanthanides with 4f in the core, each relaxed in both codes, our DFT code's and VASP's gradients at atoms other than the lanthanide and Pt differed by up to a quarter, and small ones and their asymmetries by more.", "Any hyperfine field from the 4f moments of Ho is left out.", "The remaining notes are on the crystal's structure and ground state.", "Ho is calculated as trivalent, with its 4f electrons held in the core, so their moment and levels are left out. Its PAW file is pslibrary's, regenerated with an added f projector that was set by agreement with VASP."], "caution": "Some of these results are doubtful; see the notes after them.", "structure": {"cell": {"a": 3.949, "b": 16.345, "c": 3.938}, "sites": [["Ho", "4c", 0, 0.1062, 0.25], ["Ni", "4c", 0, 0.3228, 0.25], ["Si", "4c", 0, 0.4599, 0.25], ["Si", "4c", 0, 0.7497, 0.25]], "relaxed_in": "r²SCAN", "starting_structure": "a calculated one from the Materials Project"}, "values": {"sites": {"Ho": {"Vzz_1e21_V_per_m2": null}, "Ni": {"Vzz_1e21_V_per_m2": -0.42, "asymmetry": 0.65, "Vzz_axis": "along c", "isotope": "61Ni", "quadrupole_coupling_size_MHz": 1.64, "highest_NQR_line_MHz": 0.877}, "Si1": {"Vzz_1e21_V_per_m2": 2.16, "asymmetry": 0.8}, "Si2": {"Vzz_1e21_V_per_m2": -3.59, "asymmetry": 0.13}}}, "ground_state": {"method": "r²SCAN", "program": "our DFT code", "energy_above_hull_meV_per_atom": 0, "magnetic_order_without_4f_moments": "none"}, "notes_on_the_results": {"notes": ["In 10²¹ V/m², Vzz comes out as +7.87 (asymmetry 0.21) at Ho. That isn't given as a value, since the 4f electrons are frozen as a round shell, which leaves out their own gradient.", "At Ni, a coarser mesh of k-points changes the gradient by 18%.", "By Löwdin's projections, Ni's d orbitals hold 8.89 electrons, and dxy + dx²−y² − (dxz + dyz)/2 − dz² is 0.00, with z along the axis of Vzz. These counts move charge from anions to cations, so they compare only between sites with like neighbours, and to about 0.03 electron. A positive imbalance makes Vzz more positive, but uneven p orbitals, which aren't counted, often outweigh it.", "At Si1 and Si2, a coarser mesh of k-points may change the gradient by up to a quarter, or by 0.04 × 10²¹ V/m² where it is small."]}, "run_times": {"this_property": ["Our DFT code, r²SCAN single point with electric field gradients, 2 runs (8 atoms): 11 s (1,408 k-points) and 20 s (3,264 k-points) on 16 vCPUs (AMD EPYC).", "Our DFT code, r²SCAN single point (8 atoms, 720 k-points): 25 s on 4 vCPUs (AMD EPYC).", "Together these used 9.9 vCPU-minutes."]}}